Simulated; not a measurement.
{"formula": "HfTiMnIr", "space_group": "F-43m", "property": "plasma frequency and Fermi velocity", "method": {"name": "r²SCAN", "program": "The DFT code and BoltzTraP2 26.3.1", "known_error": "In our tests on 28 metals, its plasma frequencies missed the measured ones by 13% in the median and were mostly too high, most of all in the magnets Fe and FeSn, at 1.7 and 2.6 times the measured."}, "notes": ["BoltzTraP2 interpolated the bands from 286 irreducible k-points. The sums over the Fermi surface are at 300 K, without spin–orbit coupling. The plasma frequency is Drude's, unscreened. All electrons are taken to have one mean free path λ, which isn't calculated. Correlations that make electrons heavier are left out."], "structure": {"cell": {"a": 6.248}, "sites": [["Hf", "4a", 0, 0, 0], ["Ti", "4b", 0.5, 0.5, 0.5], ["Mn", "4c", 0.25, 0.25, 0.25], ["Ir", "4d", 0.75, 0.75, 0.75]], "relaxed_in": "r²SCAN", "starting_structure": "a calculated one from the Alexandria database"}, "values": {"plasma_frequency_eV": 2.6, "rms_fermi_velocity_1e5_m_per_s": 4.73, "resistivity_times_mean_free_path_1e-16_ohm_m2": 37.9}, "ground_state": {"method": "r²SCAN", "program": "dft", "energy_above_hull_meV_per_atom": 60, "magnetic_order": "none"}, "notes_on_the_results": {"notes": ["On their own k-mesh, these sums have 0.18 states per eV and atom at the Fermi level."]}, "run_times": {"this_property": ["r²SCAN single point with band energies, 5 runs (4 atoms, 9×9×9 k-mesh): from 8 s (bands at 56 k-points) to 21 s (bands at 320 k-points) on 4 vCPUs (AMD EPYC), summing to 72 s.", "BoltzTraP2, band interpolation and Boltzmann transport, 3 runs (4 atoms): from 7 s (3 bands, 56 irreducible k-points) to 9 s (4 bands, 286 irreducible k-points) on 4 vCPUs (Intel Xeon), summing to 23 s.", "Together these used 6.3 vCPU-minutes."]}}